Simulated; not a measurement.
{"formula": "TlBi2Cl7", "space_group": "P-1", "property": "surface energy and band edges", "of": {"face": "(0 1 0)", "termination": "Cl, with Cl at 0.62 Å and Cl at 0.80 Å beneath it as cut"}, "method": {"name": "r²SCAN+rVV10 on a slab, with HSE06 for the band edges that are marked so", "program": "dft", "known_error": "In our tests on ten faces, ionisation energies were on average 0.4 eV off in HSE06 and 0.8 in r²SCAN, and up to 1.1 and 1.7 too low (MgO), and seven faces' affinities 0.3 and 0.4 eV off on average, and up to 0.9 and 1.2; the surface energy is untested."}, "notes": ["The slab is bare and stoichiometric. A learned potential (PET-OMat) chose its cut and starting positions, from which r²SCAN+rVV10 relaxed it, with its middle held. A reconstruction may have been missed.", "The remaining notes are on the crystal's structure and ground state.", "Without spin–orbit coupling, the gap in r²SCAN+rVV10 of a compound of Pb, Bi or Po can be far wider than the real one, as it is in PbTe and Bi₂Te₃.", "With spin–orbit coupling a gap in r²SCAN+rVV10 is usually too narrow, so it needn't be nearer the real one than the gap without."], "values": {"surface_energy_J_per_m2": 0.21, "ionisation_energy_eV": 7.55, "electron_affinity_eV": 3.97, "ionisation_energy_hse06_eV": 7.91, "electron_affinity_hse06_eV": 3.8, "gap_at_face_eV": 3.58, "tensile_surface_stress_averaged_over_directions_N_per_m": 0.2, "outer_atoms_move_out_from_slab_middle_A": {"Cl": 0.18}}, "structure": {"cell": {"a": 6.844, "b": 8.696, "c": 10.667, "alpha": 75.38, "beta": 72.25, "gamma": 73.34}, "sites": [["Tl", "2i", 0.0748, 0.165, 0.128], ["Bi", "2i", 0.318, 0.6292, 0.1637], ["Bi", "2i", 0.4215, 0.2538, 0.53], ["Cl", "2i", 0.0874, 0.2463, 0.8026], ["Cl", "2i", 0.1738, 0.3479, 0.3612], ["Cl", "2i", 0.2556, 0.4893, 0.9865], ["Cl", "2i", 0.2775, 0.8497, 0.326], ["Cl", "2i", 0.3027, 0.9467, 0.6231], ["Cl", "2i", 0.3595, 0.8708, 0.969], ["Cl", "2i", 0.3527, 0.5462, 0.6485]], "relaxed_in": "r²SCAN+rVV10", "starting_structure": "a calculated one from the Materials Project", "slab": {"atoms": 60, "thickness_A": 24.6, "surface_cell": {"a": 6.84, "b": 10.67, "gamma": 107.8}}}, "ground_state": {"method": "r²SCAN+rVV10", "program": "dft", "energy_above_hull_meV_per_atom": 0, "magnetic_order": "none"}, "notes_on_the_results": {"notes": ["The cut breaks 5.8 Tl–Cl (3.25 Å) and 2.9 Bi–Cl (2.86 Å) bonds per nm², besides 2.9 Tl–Cl (3.88 Å) contacts, for the two new faces together.", "The values leave out spin–orbit coupling, which takes the crystal's gap from 3.58 to 2.81 eV, and can move both band edges."]}, "run_times": {"this_property": ["The learned potential PET-OMat, first guess at the structure, which DFT may not use (20 atoms): 11 s on 4 vCPUs (Intel Xeon).", "The learned potential PET-OMat, screening and relaxations of candidate slabs, 3 runs (at most 128 atoms): from 79 s (1 face) to 5.6 min (13 faces) on 16 vCPUs (Intel Xeon), summing to 8.4 min.", "r²SCAN+rVV10 relaxation in a fixed cell, 9 runs (cell with vacuum): from 20 s (40 atoms, 6 k-points, 9 steps) to 1.9 min (60 atoms, 4 k-points, 10 steps) on 16 vCPUs, summing to 8.5 min.", "r²SCAN+rVV10 single point, 16 runs: from 4 s (20 atoms, 30 k-points) to 73 s (100 atoms, 6 k-points, cell with vacuum) on 16 vCPUs, summing to 5.6 min.", "r²SCAN+rVV10 single point with band energies, 5 runs: from 8 s (20 atoms, 18 k-points, bands at 1 k-point) to 2.4 min (100 atoms, 6 k-points, bands at 17 k-points, cell with vacuum) on 16 vCPUs, summing to 5.4 min.", "r²SCAN+rVV10 single point with band energies (20 atoms, 12 k-points, bands at 1 k-point): 9 s on 4 vCPUs (Intel Xeon).", "HSE06 single point with band energies (20 atoms, 12 k-points, bands at 2 k-points): 34 s on 16 vCPUs (Intel Xeon).", "HSE06 single point, 4 runs (cell with vacuum): from 36 s to 1.9 min (both of those: 40 atoms, 4 k-points) on 16 vCPUs, summing to 4.5 min.", "Together these used 8.8 vCPU-hours.", "These runs were for 5 cuts of its faces together."]}}